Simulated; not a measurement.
{"formula": "Sc5Ga6Al", "space_group": "Immm", "property": "orbital make-up of the electronic states", "method": {"name": "r²SCAN, with Löwdin's projections of the states", "program": "our DFT code", "known_error": "In our tests on 61 crystals, our DFT code and VASP agreed within 0.05 eV on a centre and 1 point on a share nine times in ten, but another choice of orbitals often changes a share by 10 to 60% of itself, and typically moves a centre by 0.1 eV, or by 0.3 for an early metal's d and 0.7 for a metal's p."}, "notes": ["Our DFT code projects the states on free atoms' orbitals, made orthogonal by Löwdin's method, and our own script averages over energy, so counts and shares are approximate.", "A shell's centre is the mean energy of the middle 80% of its filled states, over all its element's atoms, and its marks are the means around their 10% and 90% points. Its count includes its share of the bonds, so a formally empty shell has one too.", "Energies are from the Fermi level, and states are counted down to −17 eV. A shell may have gaps between its marks, so its centre is a mean and needn't be a level. Weight in a distant band can pull a mark far out, and the centre too.", "Densities of states are of both spins, and are converged to about 5%, except beside narrow peaks and in dips. Those at the Fermi level are averaged over about 0.1 eV, so beside a steep edge they take in its tail.", "The rest of the states lies in shells that aren't named, such as most elements' outer s, or in no orbital, as between the atoms. Most metals' empty p shells aren't projected on, so their neighbours' counts and shares take in part of that weight.", "The d shell of Sc is wide enough to take in part of the neighbours' states, so its weight in the filled states and at the Fermi level can be too high."], "caution": "The crystal's structure or ground state is in some doubt; see the notes after the results.", "structure": {"cell": {"a": 4.221, "b": 8.076, "c": 12.809}, "sites": [["Sc", "2a", 0, 0, 0], ["Sc", "4i", 0, 0, 0.3507], ["Sc", "4j", 0.5, 0, 0.169], ["Ga", "4h", 0, 0.2561, 0.5], ["Ga", "8l", 0, 0.2464, 0.171], ["Al", "2d", 0.5, 0, 0.5]], "relaxed_in": "r²SCAN", "starting_structure": "a calculated one from the Alexandria database"}, "values": {"filled_shells": {"Sc 3d": {"electrons_per_atom": 1.9, "centre_eV": -1.8, "lower_mark_eV": -5.6, "upper_mark_eV": -0.3}, "Ga 4s": {"electrons_per_atom": 1.2, "centre_eV": -6.42, "lower_mark_eV": -8.9, "upper_mark_eV": -2.9}, "Ga 4p": {"electrons_per_atom": 2.3, "centre_eV": -2.75, "lower_mark_eV": -6.9, "upper_mark_eV": -0.7}, "Al 3p": {"electrons_per_atom": 1.9, "centre_eV": -3.87, "lower_mark_eV": -8.1, "upper_mark_eV": -1.1}}, "states_at_the_fermi_level_per_eV_per_atom": 0.47, "mean_states_per_eV_per_atom_in_ranges_from_the_fermi_level": {"−1.5 to 0 eV": 0.55, "−0.3 to 0 eV": 0.49, "0 to 0.3 eV": 0.49, "0 to 1.5 eV": 0.57}, "shares_at_the_fermi_level_percent": {"Sc 3d": 61, "Ga 4p": 26, "Ga 4s": 3, "Al 3p": 3, "the rest": 7}, "states_at_the_fermi_level_per_eV_per_atom_of_its_element": {"Sc 3d": 0.7, "Ga 4s": 0.031, "Ga 4p": 0.24, "Al 3p": 0.18}}, "ground_state": {"method": "r²SCAN", "program": "our DFT code", "energy_above_hull_meV_per_atom": 105, "magnetic_order": "antiferromagnetic", "kind_of_order_is_decided_in_this_method": false}, "notes_on_the_results": {"notes": ["Within 1.5 eV of the Fermi level the density of states, per eV and atom and averaged over about 0.1 eV, is highest (0.68) at +0.95 eV. Within 1.5 eV of the Fermi level it is lowest (0.46) at +0.05 eV.", "The remaining notes are on the crystal's structure and ground state.", "The magnetic order is undecided, since the lowest states are too close to rank with confidence. DFT often gives a metal weak moments that the real one lacks, so this one's may not be real."]}, "run_times": {"this_property": ["Our DFT code, r²SCAN single point with density of states (24 atoms, 135 k-points, 640-point k-mesh for the density of states, spin-polarised): 2.2 min on 16 vCPUs (AMD EPYC)."]}}